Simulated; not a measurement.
{"formula": "SrMg5Sb4", "space_group": "P-3m1", "property": "Seebeck coefficient against doping and temperature", "of": {"carriers": "electrons"}, "method": {"name": "Boltzmann equation at a constant relaxation time, on HSE06's bands with spin–orbit coupling, as our own script fitted them to its levels and r²SCAN's", "program": "The DFT code and BoltzTraP2 26.3.1", "known_error": "In our tests on 16 doped crystals with gaps under 1 eV in r²SCAN, it missed 66 measured coefficients by 20 μV/K in the median, and nine in ten by under 70."}, "notes": ["BoltzTraP2 interpolated the bands from 194 k-points that symmetry leaves distinct, and misses further points near the edges by about 4 meV.", "Each mass is that of one parabolic band with as many electrons and the same conductivity or Seebeck coefficient. Those are of the electrons alone, and count the undoped crystal's own among them.", "The values without an axis are for grains of all orientations side by side.", "While one sign of carrier conducts, the coefficient depends on how the relaxation time changes with energy, and not on its length. The second set of values has scattering in proportion to the density of states, which in doped crystals missed measurements by more, nearly always falling short, and sometimes had the wrong sign.", "The highest power factor is sought among the dopings of 10¹⁷ to 10²¹ per cm³ that give the coefficient the carriers' own sign, and leave the Fermi level within 0.5 eV of the gap.", "Doping only moves the Fermi level in the static crystal's bands, which is crude at 10²¹ per cm³. Phonon drag and polarons are left out, and whether the crystal can be so doped or so heated isn't calculated.", "The remaining notes are on the crystal's structure and ground state.", "Without spin–orbit coupling, a narrow gap in r²SCAN+rVV10 of a compound of Sb, Te, Hg or Tl can be too wide as well as too narrow.", "With spin–orbit coupling a gap in r²SCAN+rVV10 is usually too narrow, so it needn't be nearer the real one than the gap without."], "caution": "Some of these results are doubtful; see the notes after them.", "values": {"net_doping_per_cm3": [1e+18, 1e+19, 1e+20, 1e+21], "seebeck_coefficient_microvolt_per_K": {"300 K": [-514, -317, -132, -17], "600 K": [-583, -388, -194, -37], "900 K": [-362, -420, -230, -58]}, "seebeck_coefficient_with_scattering_by_density_of_states_microvolt_per_K": {"300 K": [-484, -288, -111, -14], "600 K": [-554, -369, -180, -24], "900 K": [-127, -393, -217, -35]}, "seebeck_coefficient_by_axis_microvolt_per_K": {"a": {"300 K": [-516, -319, -134, -18], "600 K": [-588, -391, -197, -37], "900 K": [-470, -426, -233, -57]}, "c": {"300 K": [-502, -303, -108, -8], "600 K": [-535, -358, -161, -34], "900 K": [174, -346, -196, -68]}}, "conductivity_over_relaxation_time_1e18_per_ohm_m_s": {"300 K": [0.091, 0.9, 8.8, 73], "600 K": [0.087, 0.86, 8.5, 72], "900 K": [0.16, 0.84, 8.2, 70]}, "conductivity_over_relaxation_time_by_axis_1e18_per_ohm_m_s": {"a": {"300 K": [0.12, 1.2, 12, 100], "600 K": [0.12, 1.2, 12, 100], "900 K": [0.2, 1.2, 11, 100]}, "c": {"300 K": [0.027, 0.27, 2.4, 8.5], "600 K": [0.022, 0.22, 2.0, 8.8], "900 K": [0.08, 0.19, 1.7, 9.4]}}, "undoped_seebeck_coefficient_microvolt_per_K": {"600 K": -155, "900 K": -164}, "undoped_seebeck_coefficient_with_scattering_by_density_of_states_microvolt_per_K": {"600 K": 302, "900 K": 97}, "undoped_seebeck_coefficient_by_axis_microvolt_per_K": {"a": {"600 K": -474, "900 K": -349}, "c": {"600 K": 496, "900 K": 341}}, "undoped_conductivity_over_relaxation_time_1e18_per_ohm_m_s": {"600 K": 0.0076, "900 K": 0.13}, "undoped_conductivity_over_relaxation_time_by_axis_1e18_per_ohm_m_s": {"a": {"600 K": 0.0076, "900 K": 0.14}, "c": {"600 K": 0.0074, "900 K": 0.1}}, "undoped_carriers_of_each_sign_per_cm3": {"600 K": 4.9e+16, "900 K": 9.3e+17}, "fermi_level_above_the_conduction_band_bottom_eV": {"300 K": [-0.1, -0.03, 0.05, 0.37], "600 K": [-0.24, -0.12, 0.02, 0.37], "900 K": [-0.36, -0.22, -0.02, 0.36]}, "conductivity_mass_in_electron_masses": {"300 K": [0.31, 0.31, 0.32, 0.39], "600 K": [0.33, 0.33, 0.33, 0.39], "900 K": [0.34, 0.34, 0.34, 0.4]}, "seebeck_mass_in_electron_masses": {"300 K": [1.2, 1.2, 1.1, 0.58], "600 K": [1.0, 1.0, 0.98, 0.62], "900 K": [0.93, 0.92, 0.89, 0.65]}, "highest_power_factor_over_relaxation_time_1e10_W_per_m_K2_s": {"300 K": 16, "600 K": 33, "900 K": 48}, "doping_at_that_power_factor_per_cm3": {"300 K": 7e+19, "600 K": 1e+20, "900 K": 2e+20}, "seebeck_coefficient_at_that_power_factor_microvolt_per_K": {"300 K": -157, "600 K": -166, "900 K": -170}, "gap_of_these_bands_eV": 0.71}, "structure": {"cell": {"a": 4.63, "c": 15.051}, "sites": [["Sr", "1a", 0, 0, 0], ["Mg", "1b", 0, 0, 0.5], ["Mg", "2d", "1/3", "2/3", 0.1972], ["Mg", "2d", "1/3", "2/3", 0.6722], ["Sb", "2d", "1/3", "2/3", 0.3914], ["Sb", "2d", "1/3", "2/3", 0.8648]], "relaxed_in": "r²SCAN+rVV10", "starting_structure": "a calculated one, made by putting other elements into a structure from the Materials Project or the Crystallography Open Database and relaxing it with the learned potential PET-OMat"}, "ground_state": {"method": "r²SCAN+rVV10", "program": "dft", "energy_above_hull_meV_per_atom": 8, "magnetic_order": "none"}, "notes_on_the_results": {"notes": ["The bands are r²SCAN's, corrected by a fit to HSE06's own levels at 37 k-points. Near the edges the fit misses a point that is left out of it by about 2 meV, on average.", "The bands have a gap of 0.71 eV, against a gap of 0.67 eV in r²SCAN with spin–orbit coupling.", "Within 0.3 eV of their bottom, the conduction bands have minima at M (3 valleys). Valleys with a barrier of under 15 meV between them count as one.", "The undoped crystal's own electrons and holes change the coefficient by 10 μV/K or more up to 10¹⁸ per cm³ at 900 K, and the second set's often at heavier doping and lower temperature too. Those values hang on the gap, and on giving electrons and holes the same relaxation time.", "The undoped values hang on the gap, and the coefficient above all on the assumption that electrons and holes have the same relaxation time. At 600 and 900 K the two sets disagree even in its sign, so the bands alone don't settle it. At 600 K they hold only for a perfect crystal, since a real one's defects can outnumber so few carriers. At 300 K the gap is too wide for the sums to give them."]}, "run_times": {"this_property": ["r²SCAN single point, 2 runs (10 atoms): 9 s (50 k-points) and 12 s (192 k-points) on 4 vCPUs (AMD EPYC).", "r²SCAN single point with band energies, 2 runs (10 atoms, 98 k-points): 13 s (bands at 26 k-points) and 21 s (bands at 69 k-points) on 4 vCPUs (AMD EPYC).", "r²SCAN+SOC single point with band energies, 5 runs (10 atoms, 98 k-points): from 8 s (bands at 7 k-points) to 28 s (bands at 89 k-points) on 16 vCPUs (AMD EPYC), summing to 88 s.", "Gaussian-process model of a hybrid's correction to the bands, 3 runs: 1 s each on 4 vCPUs (AMD EPYC), summing to 3 s.", "HSE06+SOC single point with band energies, 4 runs (10 atoms, 36 k-points, light settings): from 76 s (bands at 6 k-points) to 1.7 min (bands at 9 k-points) on 32 vCPUs (AMD EPYC), summing to 6.0 min.", "BoltzTraP2, band interpolation and Boltzmann transport (10 atoms, 11 bands, 194 irreducible k-points): 4 s on 4 vCPUs (AMD EPYC).", "BoltzTraP2, band interpolation and search for valleys (10 atoms, 11 bands, 194 irreducible k-points): 2 s on 4 vCPUs (AMD EPYC).", "Together these used 3.7 vCPU-hours."]}}